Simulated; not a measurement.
{"formula": "NbAgAu2", "space_group": "P4/mmm", "property": "optical response and colour of a metal", "method": {"name": "r²SCAN", "program": "dft", "known_error": "In our tests on 21 metals, its reflectance near 633 nm missed the measured one by 4 percentage points in the median, but by 19 to 28 in copper, TiN and AuAl₂, and in an earlier test by 38 in VN."}, "notes": ["The spectrum is that of independent particles, without local fields or spin–orbit coupling. The free electrons' damping isn't calculated, but taken as 0.1 eV. The transitions between bands are smeared by 0.1 eV, and their lifetimes, which would smooth peaks and dips, are left out.", "A reflectance is a flat surface's at normal incidence, and the colour is that of its mirror reflection in daylight. They and ε are means over polarisations. The film is free-standing and has that mean ε, and the sunlight is AM1.5G. The sphere is far smaller than the wavelength, and a value for a range is a mean over photon energy.", "r²SCAN puts the filled d bands of Ag and Au too high, so any transitions from them begin too low, in a true metal by some tenths of an eV.", "The lowest plasmon is taken as the first energy at which ε₁ rises through zero with an ε₂ under 2, or under 5 if that zero is sharp. The strongest peak of energy loss can lie far higher. Over 8 eV ε₁ often grazes zero, so the plasmon can be many eV wide, and another zero could have counted. Its energy hasn't been tested against measurement."], "structure": {"cell": {"a": 2.903, "c": 8.25}, "sites": [["Nb", "1a", 0, 0, 0], ["Ag", "1b", 0, 0, 0.5], ["Au", "2h", 0.5, 0.5, 0.2458]], "relaxed_in": "r²SCAN", "starting_structure": "a calculated one from the Alexandria database"}, "values": {"unscreened_plasma_energy_of_free_electrons_eV": 6.29, "least_unscreened_plasma_energy_over_polarisations_eV": 4.79, "polarisation_of_plasmon_and_onset": "across c", "lowest_plasmon_eV": 11.24, "interband_onset_eV": null, "reflectance_percent": {"450 nm": 46, "550 nm": 64, "633 nm": 66, "650 nm": 66}, "permittivity_at_633_nm": {"ε1": -11, "ε2": 18}, "interband_ε2": {"0.5 eV": 68, "0.75 eV": 36, "1 eV": 36, "1.25 eV": 30, "1.5 eV": 26, "2 eV": 17, "3 eV": 10, "5 eV": 8.1}, "plasmonic_quality_−ε1/ε2_at_633_nm": 0.59, "colour_CIELAB": {"L*": 84, "a*": -3, "b*": 16, "C*": 16}, "sunlight_absorbed_by_an_opaque_piece_percent": 32, "daylight_through_a_10_nm_film_percent": 29, "width_of_hyperbolic_range_eV": 0.0, "absorption_of_a_small_sphere_in_water_um2_per_um3": {"400 to 700 nm": 21, "700 to 1350 nm": 4.0}, "mean_interband_ε2_from_800_to_2500_nm": 35}, "ground_state": {"method": "r²SCAN", "program": "dft", "energy_above_hull_meV_per_atom": 19, "magnetic_order": "none"}, "notes_on_the_results": {"notes": ["The free electrons' plasma energy is 6.29 eV (6.9 across c and 4.8 along c). The plasmon is given for light polarised across c, where the crystal conducts best. That polarisation's ε₁ first rises through zero at 4.11 eV, but with an ε₂ of 9.9 that is too damped to count as a plasmon. The lowest zero that is sharp, or has little loss, is the plasmon at 11.24 eV.", "Up to 8 eV, the mean ε₂ of the transitions between bands has a local peak of 12 at 3.5 eV. For light polarised across c, the ε₂ of the transitions between bands is already over 1 at 0.3 eV, the lowest energy that is looked at, so no onset is given. A clear window, in which it stays under 1 just above the plasmon, is looked for only where the plasmon lies under 5 eV.", "The absorption of a small sphere of it in water has no strong, clear peak between 0.5 and 5 eV, but rises to 66 μm² per μm³ by 5 eV. The sphere's plasmon needs ε₁ near −3.5 and a small ε₂.", "From 2.78 eV to 4.01 eV, ε₁ is negative for one polarisation and positive for another, and that is the widest of several such stretches. But to count as hyperbolic it has to be larger in size than ε₂ in both, and no such range is 0.05 eV wide. Within that stretch it comes nearest at 3.12 eV, where ε is −2.5 + 11i across c and 3.4 + 9.2i along c."]}, "run_times": {"this_property": ["r²SCAN single point with independent-particle optics (4 atoms, 864 k-points, 432-point k-mesh for the optics, 64 bands, k·p interpolation between the k-points): 33 s on 4 vCPUs (AMD EPYC)."]}}